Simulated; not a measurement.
{"series": "Loss of F from MF2(OH) as a radical, in the gas", "what_changes": "the central atom, M", "about": "These values are gathered from the members' own records, and the series may have further members that aren't given here. A pair of members is compared in the methods that have both. The methods disagree on it if two put it in opposite orders, each by more than any stated margin, and it's otherwise too close to tell if one is within that margin. Signs are counted likewise. A percentage is null where the mean size is within the margin. Agreement between methods doesn't show that they're right.", "quantities": [{"quantity": "the reaction's enthalpy at 298 K, in kJ/mol", "methods_and_checks": ["Single points, in Gaussian bases, on PBE0-D3(BJ) structures, with shared vibrational and spin–orbit terms. CCSD(T) is in a triple-zeta basis, with MP2's correction to quadruple zeta. A member may never have been made. The check that follows covers only the members that are marked as within it. On 36 measured main-group bond enthalpies (nearly all to H, halogens or alkyls, and none of them to Ga or In), ωB97M-V is off by a mean of 10 kJ/mol (3.1%), and passes the marks that were set beforehand."], "members": [{"member": "BF2(OH)", "ωB97M-V": 707.7, "PBE0-D3(BJ)": 685.7, "r²SCAN-D4": 687.1, "ωB97M(2)": 700.9, "CCSD(T)": 704.6}, {"member": "GaF2(OH)", "ωB97M-V": 504.6, "PBE0-D3(BJ)": 493.3, "r²SCAN-D4": 499.5, "ωB97M(2)": 508.3, "CCSD(T)": 515.9}, {"member": "InF2(OH)", "ωB97M-V": 436.0, "PBE0-D3(BJ)": 418.8, "r²SCAN-D4": 426.3, "ωB97M(2)": 435.1, "CCSD(T)": 435.0}], "agreement": {"margin": 4.0, "all methods": {"on_each_member's_sign": {"agree": 3, "disagree": 0}, "on_each_pair's_order": {"agree": 3, "disagree": 0}}, "PBE0-D3(BJ) against ωB97M-V": {"on_each_member's_sign": {"agree": 3, "disagree": 0}, "on_each_pair's_order": {"agree": 3, "disagree": 0}, "mean_difference": -16.8, "mean_absolute_difference_as_percent_of_the_mean_size": 3.1, "mean_absolute_difference_in_changes_between_members_as_percent_of_their_mean_size": 3.9}, "r²SCAN-D4 against ωB97M-V": {"on_each_member's_sign": {"agree": 3, "disagree": 0}, "on_each_pair's_order": {"agree": 3, "disagree": 0}, "mean_difference": -11.8, "mean_absolute_difference_as_percent_of_the_mean_size": 2.1, "mean_absolute_difference_in_changes_between_members_as_percent_of_their_mean_size": 5.7}, "ωB97M(2) against ωB97M-V": {"on_each_member's_sign": {"agree": 3, "disagree": 0}, "on_each_pair's_order": {"agree": 3, "disagree": 0}, "mean_difference": -1.33, "mean_absolute_difference_as_percent_of_the_mean_size": 0.7, "mean_absolute_difference_in_changes_between_members_as_percent_of_their_mean_size": 3.9}, "CCSD(T) against ωB97M-V": {"on_each_member's_sign": {"agree": 3, "disagree": 0}, "on_each_pair's_order": {"agree": 3, "disagree": 0}, "mean_difference": 2.4, "mean_absolute_difference_as_percent_of_the_mean_size": 0.9, "mean_absolute_difference_in_changes_between_members_as_percent_of_their_mean_size": 5.3}}}, {"quantity": "the length of the bond that breaks, in Å", "methods_and_checks": ["Relaxed in PBE0-D3(BJ), in the DFT code. On 33 measured gas-phase bond lengths, PBE0-D3(BJ) is off by a mean of 0.009 Å (0.5%), and passes the marks that were set beforehand."], "members": [{"member": "BF2(OH)", "PBE0-D3(BJ)": 1.327}, {"member": "GaF2(OH)", "PBE0-D3(BJ)": 1.73}, {"member": "InF2(OH)", "PBE0-D3(BJ)": 1.935}]}]}